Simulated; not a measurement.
{"formula": "Nb6FeRh", "space_group": "I4/mmm", "property": "electric field gradients and quadrupole couplings", "method": {"name": "r²SCAN", "program": "dft", "known_error": "In our tests on 74 crystals, none a known magnet or with a U, 83 quadrupole couplings lay typically 10% from the measured ones, but small ones can be far off, and in four salts with nearly degenerate d orbitals Fe's Mössbauer splittings were mostly 1.6 to 3 times too large."}, "notes": ["The gradients are for atoms at rest. Vzz is the tensor's principal value of largest size. A coupling is the size of eQVzz/h, for the isotope's tabulated quadrupole moment Q (Stone, IAEA, INDC(NDS)-0833, 2021). A site's number counts its element's sites in the structure's order.", "The gradients are those of the magnetic state, whose order, uneven filling of the orbitals or slight distortion can give a site a gradient or an asymmetry that the structure's symmetry forbids. Where it makes a site's atoms differ, the largest is given. An NQR line leaves out the hyperfine field of that order, which would split it.", "The remaining notes are on the crystal's structure and ground state.", "r²SCAN puts the magnetic metals Cr, Fe and Co too low in energy beside many of their compounds, so one that has been made can seem unstable, most of all where that element is among its competing phases.", "r²SCAN can give a metal moments that are too large, or that the real one lacks, and can choose the wrong order."], "caution": "Some of these results are doubtful; see the notes after them.", "values": {"sites": {"Nb1": {"Vzz_1e21_V_per_m2": 6.84, "asymmetry": 0.0, "Vzz_axis": "along c", "isotope": "93Nb", "quadrupole_coupling_size_MHz": 52.9, "highest_NQR_line_MHz": 8.82}, "Nb2": {"Vzz_1e21_V_per_m2": 2.56, "asymmetry": 0.39, "Vzz_axis": "along c (towards a neighbouring Nb)", "isotope": "93Nb", "quadrupole_coupling_size_MHz": 19.8, "highest_NQR_line_MHz": 3.27}, "Fe": {"Vzz_1e21_V_per_m2": -4.05, "asymmetry": 0.0}, "Rh": {"Vzz_1e21_V_per_m2": -3.46, "asymmetry": 0.0}}}, "structure": {"cell": {"a": 4.6, "c": 12.673}, "sites": [["Nb", "4e", 0, 0, 0.2481], ["Nb", "8g", 0, 0.5, 0.1223], ["Fe", "2a", 0, 0, 0], ["Rh", "2b", 0, 0, 0.5]], "relaxed_in": "r²SCAN", "starting_structure": "a calculated one from the Alexandria database"}, "ground_state": {"method": "r²SCAN", "program": "dft", "energy_above_hull_meV_per_atom": 86, "magnetic_order": "antiferromagnetic"}, "notes_on_the_results": {"notes": ["By Löwdin's projections, Nb1's d orbitals hold 4.41 electrons, and dxy + dx²−y² − (dxz + dyz)/2 − dz² is +0.02, with z along the axis of Vzz; Nb2's d orbitals hold 4.30 electrons, and dxy + dx²−y² − (dxz + dyz)/2 − dz² is +0.02, with z along the axis of Vzz. These counts move charge from anions to cations, so they compare only between sites with like neighbours, and to about 0.03 electron. A positive imbalance makes Vzz more positive, but uneven p orbitals, which aren't counted, often outweigh it.", "At Fe and Rh, a coarser mesh of k-points may change the gradient by up to a quarter, or by 0.04 × 10²¹ V/m² where it is small."]}, "run_times": {"this_property": ["r²SCAN single point with electric field gradients, 2 runs (16 atoms, spin-polarised): 32 s (324 k-points) and 51 s (726 k-points) on 16 vCPUs (Intel Xeon).", "r²SCAN single point (16 atoms, 324 k-points, spin-polarised): 48 s on 16 vCPUs (Intel Xeon).", "Together these used 35 vCPU-minutes."]}}